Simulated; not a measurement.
{"material": "amorphous Lu₀.₆Zr₀.₄O₁.₀₃N₀.₄₄ on GaN", "family": "amorphous insulators on GaN and silicon carbide", "design": {"channel": "GaN", "host": "Lu", "guest": "Zr", "share": 0.4, "nitrogen": 0.3}, "what": "one cell of amorphous Lu₀.₆Zr₀.₄O₁.₀₃N₀.₄₄", "formula": "Lu24Zr16N18O41", "method": "Quenched from the melt with the learned potential PET-MAD, which also gave the vibrations, and relaxed with its cell in r²SCAN (our DFT code). The gap with vibrations is from one snapshot, so its difference from the gap at rest is noisy. A gap is at Γ. It passes over one filled level for every 20 anions, and up to as many empty ones that are spread over fewer than ten atoms. The optical permittivity is from r²SCAN in VASP.", "check_against_measurements": {"summary": "Barriers for holes were compared with 18 photoemission values from three groups, mostly of simple oxides on GaN. A change of insulator within one group's values was 0.63 eV off, against 1.03 eV for predicting no change, but among the metal oxides alone it was hardly better than predicting no change. Barriers for electrons failed the same check (1.6 eV off, no better than no change), and oxynitrides, the interface's own dipole and the other properties are unchecked.", "properties": {"barrier for holes": {"bar": "missed, with an error in a change of 0.63 eV, where 0.5 was allowed and predicting no change gives 1.03", "least_change_taken_as_resolved": "0.65 eV"}}, "failed": {"barrier for electrons": "an error in a change of 1.63 eV, against a bar of 0.50 and 1.60 for predicting no change"}}, "known_limit": "Against 12 measured cases on GaN and SiC, ten of this method's conduction edges were within about 0.8 eV, as often high as low. MgO's was about 3 eV too low, and that of an oxide of Al and Ti 1.5 eV too high. So a change in the barrier for electrons between insulators was no better than predicting none.", "caveats": ["By our own rule, a cell is partly crystallised if its cations' strongest Bragg peak is over half a perfect crystal's. Glassy ones have 0.15 to 0.4 of it, and some lie between.", "The hybrid's gaps of these glasses can miss those of real films by about 2 eV either way. Silica's is 9.9 eV against a measured 8.9 (Afanas'ev and Stesmans, 2000), and MgO's barriers on GaN are 2.3 eV for holes and 0.1 for electrons, against a measured 1.2 and 2.8 (Supardan and colleagues, 2019)."], "quench_ps": 14.4, "partly_crystallised": false, "density_g_cm3": 7.738, "optical_permittivity_zz": 4.888, "gap_ev": {"r2scan": 2.794, "hse06": 3.606, "dielectric_dependent_pbe0": 3.995, "dielectric_dependent_pbe0_with_vibrations": 3.709}, "cations": {"Lu": {"anions_around": 6.0, "median_bond_angstrom": 2.254}, "Zr": {"anions_around": 5.812, "median_bond_angstrom": 2.126}}, "largest_force_left_ev_angstrom": 0.05, "structure_from_learned_potential": {"lattice_angstrom": [[11.207, 0.0, 0.0], [0.0, 11.207, 0.0], [0.0, 0.0, 11.207]], "sites_fractional": [["Lu", 0.4661, 0.9509, 0.9377], ["Lu", 0.864, 0.6784, 0.6311], ["Lu", 0.15, 0.6021, 0.7046], ["Zr", 0.2001, 0.5612, 0.18], ["Zr", 0.6487, 0.8831, 0.6371], ["O", 0.1633, 0.6771, 0.0121], ["O", 0.6898, 0.7584, 0.0475], ["Lu", 0.5318, 0.0584, 0.3118], ["O", 0.5581, 0.397, 0.0017], ["O", 0.7252, 0.0376, 0.2667], ["O", 0.8135, 0.5297, 0.0328], ["N", 0.7976, 0.2668, 0.9051], ["O", 0.642, 0.5195, 0.4693], ["Lu", 0.1707, 0.3348, 0.9248], ["O", 0.3765, 0.7954, 0.0104], ["N", 0.7664, 0.5201, 0.6985], ["O", 0.2751, 0.7176, 0.8008], ["O", 0.5236, 0.9187, 0.7594], ["Zr", 0.2055, 0.8434, 0.941], ["N", 0.1757, 0.2189, 0.5794], ["Zr", 0.7065, 0.9292, 0.1121], ["O", 0.2078, 0.9263, 0.1112], ["Lu", 0.9163, 0.8893, 0.8261], ["O", 0.0679, 0.9673, 0.9109], ["Lu", 0.0536, 0.3145, 0.219], ["N", 0.4425, 0.2076, 0.4768], ["Zr", 0.8363, 0.9041, 0.3679], ["Lu", 0.7908, 0.2098, 0.3192], ["O", 0.3612, 0.2575, 0.073], ["O", 0.8232, 0.5811, 0.35], ["O", 0.5493, 0.6258, 0.841], ["O", 0.4602, 0.7005, 0.3365], ["O", 0.0468, 0.4887, 0.8376], ["Zr", 0.456, 0.3844, 0.1542], ["N", 0.5272, 0.9619, 0.1338], ["Zr", 0.4483, 0.2898, 0.8897], ["Lu", 0.1024, 0.8596, 0.5554], ["Zr", 0.2795, 0.1177, 0.4532], ["O", 0.696, 0.7983, 0.2886], ["N", 0.6113, 0.3126, 0.2433], ["Lu", 0.951, 0.141, 0.9865], ["O", 0.0372, 0.2248, 0.8329], ["O", 0.2564, 0.976, 0.5855], ["O", 0.4447, 0.4603, 0.5572], ["Lu", 0.8958, 0.3839, 0.7803], ["Lu", 0.8088, 0.6766, 0.1784], ["Lu", 0.7379, 0.3564, 0.0652], ["O", 0.3997, 0.4401, 0.3192], ["Lu", 0.1683, 0.0883, 0.7472], ["N", 0.1412, 0.4832, 0.3425], ["N", 0.1041, 0.4399, 0.0785], ["Lu", 0.9002, 0.1286, 0.6001], ["O", 0.1814, 0.1993, 0.3138], ["O", 0.2253, 0.7209, 0.2724], ["O", 0.3676, 0.5392, 0.1047], ["N", 0.0021, 0.645, 0.1826], ["O", 0.5903, 0.9955, 0.4925], ["Zr", 0.5956, 0.1598, 0.5873], ["Lu", 0.5711, 0.553, 0.6678], ["Zr", 0.7002, 0.1232, 0.8571], ["N", 0.6979, 0.2721, 0.4923], ["N", 0.2125, 0.469, 0.5871], ["O", 0.9249, 0.3165, 0.6092], ["N", 0.3447, 0.0051, 0.316], ["O", 0.9177, 0.723, 0.9241], ["Lu", 0.3126, 0.5739, 0.4486], ["Zr", 0.0891, 0.3715, 0.5062], ["Lu", 0.7275, 0.6566, 0.8951], ["Zr", 0.0034, 0.615, 0.3741], ["O", 0.5368, 0.1282, 0.9308], ["N", 0.7346, 0.0642, 0.684], ["O", 0.9254, 0.3434, 0.3754], ["O", 0.1129, 0.1925, 0.072], ["N", 0.0002, 0.8082, 0.3975], ["N", 0.3375, 0.4344, 0.8377], ["O", 0.7604, 0.7919, 0.7535], ["O", 0.0224, 0.7565, 0.6983], ["N", 0.5374, 0.7355, 0.5846], ["Lu", 0.366, 0.8315, 0.671], ["Lu", 0.2597, 0.1083, 0.1616], ["Lu", 0.0721, 0.8251, 0.2102], ["Zr", 0.5358, 0.3649, 0.4167], ["N", 0.794, 0.0046, 0.9588], ["O", 0.8793, 0.2459, 0.1496], ["O", 0.2999, 0.9543, 0.8341], ["O", 0.7678, 0.8003, 0.5099], ["N", 0.9734, 0.5402, 0.5432], ["O", 0.8917, 0.0686, 0.4253], ["Lu", 0.3806, 0.8322, 0.2093], ["Lu", 0.3834, 0.6074, 0.9248], ["O", 0.2954, 0.2067, 0.825], ["Lu", 0.3304, 0.3341, 0.6532], ["Zr", 0.6123, 0.6959, 0.4183], ["Zr", 0.0045, 0.58, 0.9998], ["Zr", 0.8142, 0.4402, 0.5006], ["O", 0.2378, 0.7213, 0.5596], ["O", 0.8849, 0.8733, 0.1881], ["O", 0.5323, 0.265, 0.7267], ["O", 0.0082, 0.9927, 0.6688]]}, "structure_after_r2scan": {"lattice_angstrom": [[11.299, 0.293, 0.091], [0.293, 11.04, 0.167], [0.091, 0.167, 11.308]], "sites_fractional": [["Lu", 0.4668, 0.9532, 0.9345], ["Lu", 0.8725, 0.6727, 0.6348], ["Lu", 0.173, 0.5945, 0.7241], ["Zr", 0.2034, 0.553, 0.1843], ["Zr", 0.649, 0.8785, 0.6376], ["O", 0.1514, 0.6901, 0.0263], ["O", 0.6818, 0.7667, 0.0451], ["Lu", 0.5331, 0.0576, 0.3194], ["O", 0.551, 0.3962, 0.9948], ["O", 0.7219, 0.0439, 0.2614], ["O", 0.8128, 0.5313, 0.0336], ["N", 0.8015, 0.2692, 0.9029], ["O", 0.6378, 0.512, 0.4701], ["Lu", 0.1731, 0.3317, 0.9296], ["O", 0.3827, 0.7949, 0.0141], ["N", 0.7682, 0.512, 0.688], ["O", 0.2807, 0.7251, 0.8118], ["O", 0.5211, 0.916, 0.7573], ["Zr", 0.2111, 0.8494, 0.95], ["N", 0.1843, 0.2201, 0.5812], ["Zr", 0.6988, 0.9378, 0.1131], ["O", 0.2117, 0.9277, 0.1193], ["Lu", 0.9177, 0.89, 0.8256], ["O", 0.0603, 0.9612, 0.9219], ["Lu", 0.0491, 0.3137, 0.221], ["N", 0.4438, 0.2078, 0.4751], ["Zr", 0.8337, 0.9012, 0.3651], ["Lu", 0.7878, 0.2136, 0.3151], ["O", 0.3573, 0.2573, 0.0652], ["O", 0.8063, 0.5936, 0.3506], ["O", 0.557, 0.6218, 0.8369], ["O", 0.4667, 0.6944, 0.3398], ["O", 0.0478, 0.4881, 0.8432], ["Zr", 0.4534, 0.3772, 0.1502], ["N", 0.5202, 0.9721, 0.1308], ["Zr", 0.4452, 0.2967, 0.8826], ["Lu", 0.1043, 0.8545, 0.5557], ["Zr", 0.2823, 0.1167, 0.4543], ["O", 0.6873, 0.8101, 0.2884], ["N", 0.61, 0.3167, 0.2394], ["Lu", 0.9546, 0.1379, 0.99], ["O", 0.0441, 0.2254, 0.8404], ["O", 0.2554, 0.9738, 0.5873], ["O", 0.4381, 0.4679, 0.5478], ["Lu", 0.9065, 0.378, 0.7806], ["Lu", 0.8025, 0.6786, 0.1764], ["Lu", 0.7348, 0.3595, 0.0591], ["O", 0.3884, 0.435, 0.3114], ["Lu", 0.1703, 0.095, 0.7417], ["N", 0.1347, 0.4786, 0.3432], ["N", 0.1143, 0.4388, 0.0818], ["Lu", 0.892, 0.1228, 0.5893], ["O", 0.1809, 0.1972, 0.316], ["O", 0.2285, 0.713, 0.274], ["O", 0.3697, 0.5398, 0.1028], ["N", 0.9938, 0.6377, 0.1842], ["O", 0.6003, 0.997, 0.4947], ["Zr", 0.5958, 0.1632, 0.5883], ["Lu", 0.5711, 0.5413, 0.668], ["Zr", 0.7052, 0.1286, 0.8557], ["N", 0.6962, 0.2691, 0.4893], ["N", 0.2042, 0.4724, 0.5844], ["O", 0.9264, 0.3056, 0.6119], ["N", 0.3516, 0.0003, 0.3223], ["O", 0.9131, 0.7222, 0.9244], ["Lu", 0.3036, 0.5794, 0.4452], ["Zr", 0.0879, 0.3731, 0.5055], ["Lu", 0.7264, 0.6641, 0.8975], ["Zr", 0.9912, 0.6124, 0.3708], ["O", 0.5383, 0.13, 0.9173], ["N", 0.735, 0.0635, 0.686], ["O", 0.9222, 0.3376, 0.3761], ["O", 0.1121, 0.1884, 0.0773], ["N", 0.0032, 0.8044, 0.3961], ["N", 0.3298, 0.4498, 0.8305], ["O", 0.7662, 0.7927, 0.754], ["O", 0.0292, 0.747, 0.6976], ["N", 0.5441, 0.7348, 0.5866], ["Lu", 0.3699, 0.8304, 0.6725], ["Lu", 0.2646, 0.1067, 0.1656], ["Lu", 0.0708, 0.8183, 0.2026], ["Zr", 0.531, 0.3702, 0.412], ["N", 0.7957, 0.0058, 0.9591], ["O", 0.8778, 0.2505, 0.1472], ["O", 0.2984, 0.9639, 0.8404], ["O", 0.7725, 0.7959, 0.5107], ["N", 0.9625, 0.5315, 0.5333], ["O", 0.8879, 0.0623, 0.4181], ["Lu", 0.3838, 0.8296, 0.2125], ["Lu", 0.3963, 0.6077, 0.9266], ["O", 0.2996, 0.2135, 0.8171], ["Lu", 0.3304, 0.3351, 0.645], ["Zr", 0.6182, 0.6948, 0.4198], ["Zr", 0.0048, 0.5813, 0.0049], ["Zr", 0.8089, 0.4354, 0.5079], ["O", 0.2495, 0.7208, 0.5701], ["O", 0.8804, 0.8694, 0.1879], ["O", 0.533, 0.2854, 0.7197], ["O", 0.0116, 0.9955, 0.6708]]}, "run_times": ["r²SCAN and HSE06 on the channel's crystal in our DFT code (4 atoms): 11 s on 16 vCPUs (Intel Xeon).", "melt, quench and vibrations of the glass with PET-MAD, 6 runs (99 atoms): 1,496 to 2,060 s each on 4 vCPUs (AMD EPYC).", "r²SCAN relaxation of the glass in our DFT code, 6 runs (99 atoms): 400 to 1,873 s each on 16 vCPUs (Intel Xeon).", "levels of the glass in our DFT code, once with HSE06 and twice with dielectric-dependent PBE0, 6 runs (99 atoms): 741 to 2,128 s each on 16 vCPUs (Intel Xeon).", "melt and quench of the insulator on the channel with PET-MAD, 10 runs (287 atoms): 1,077 to 1,983 s each on 16 vCPUs (AMD EPYC).", "r²SCAN relaxation of the stack in our DFT code, 10 runs (377 atoms): 534 to 1,652 s each on 16 vCPUs (Intel Xeon)."]}